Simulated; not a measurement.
{"formula": "Fe3Al", "space_group": "Fm-3m", "property": "relaxed structure and ground state", "method": {"name": "r²SCAN", "program": "VASP 6.6.1", "in_general": "The crystal is relaxed with density functional theory in VASP, a plane-wave PAW code, using r²SCAN, a meta-GGA functional, with spin. DFT starts from a learned potential's guess (PET-MAD or PET-OMat) where that lies near the starting structure, and from the starting structure too where the guess goes far. A few collinear magnetic orders are tried wherever a moment survives, and the relaxation keeps the starting symmetry unless such an order lowers it. All this is at 0 K, for perfectly ordered crystals, without zero-point energy, spin–orbit coupling, a Hubbard U or long-range dispersion forces. VASP gives the energies, forces and stresses, and our own optimiser moves the atoms and the cell, with the stress corrected for the finite cutoff.", "caveats": ["In our tests r²SCAN made most magnetic metals' net moments too large, a few by over half. A weak moment can be several times too large, and even a large one may not be real.", "r²SCAN puts the magnetic metals Cr, Fe and Co too low in energy beside many of their compounds, so one that has been made can seem unstable, most of all where that element is among its competing phases. In our tests, the formation energies of CoSb, Co₂P, Zr₂Co, HfCo₂, FeGe, FeSi and Cr₃Si lay about 0.1 to 0.2 eV per atom above measured ones, but those of Pt's alloys with Cr or Fe (CrPt₃, FePt, FePt₃ and Fe₃Pt) lay about as far below."]}, "notes": ["r²SCAN puts the magnetic metals Cr, Fe and Co too low in energy beside many of their compounds, so one that has been made can seem unstable, most of all where that element is among its competing phases. In our tests, the formation energies of CoSb, Co₂P, Zr₂Co, HfCo₂, FeGe, FeSi and Cr₃Si lay about 0.1 to 0.2 eV per atom above measured ones, but those of Pt's alloys with Cr or Fe (CrPt₃, FePt, FePt₃ and Fe₃Pt) lay about as far below.", "In our tests r²SCAN made most magnetic metals' net moments too large, a few by over half. A weak moment can be several times too large, and even a large one may not be real."], "values": {"volume_Å3_per_atom": 12.07, "density_g_per_cm3": 6.69, "formation_energy_eV_per_atom": -0.143, "cohesive_energy_eV_per_atom": 4.54, "band_gap_eV": 0.0, "magnetic_order": "ferromagnetic", "net_spin_moment_μB_per_formula_unit": 7.44, "largest_atomic_spin_moment_μB": 2.65}, "structure": {"cell": {"a": 5.78}, "sites": [["Fe", "4a", 0, 0, 0], ["Fe", "8c", 0.25, 0.25, 0.25], ["Al", "4b", 0.5, 0.5, 0.5]], "relaxed_in": "r²SCAN", "starting_structure": "a calculated one from the Materials Project", "before_relaxation": {"space_group": "Fm-3m", "cell": {"a": 5.774}, "sites": [["Fe", "4a", 0, 0, 0], ["Fe", "8c", 0.25, 0.25, 0.25], ["Al", "4b", 0.5, 0.5, 0.5]]}}, "notes_on_the_results": {"notes": ["Relaxed Fe₃Al: space group Fm-3m, 4 atoms in the primitive cell, 12.07 Å³ per atom, 6.69 g/cm³", "Neighbours: Fe1 has 8 Fe at 2.50 Å and 6 Al at 2.89 Å. Fe2 has 10 Fe (4 at 2.50 and 6 at 2.89 Å) and 4 Al at 2.50 Å. Al has 14 Fe (8 at 2.50 and 6 at 2.89 Å).", "Formation energy: −0.143 eV per atom, from ferromagnetic bcc Fe (space group Im-3m) and fcc Al (space group Fm-3m).", "Magnetism: ferromagnetic, with a net moment of 7.44 μB per formula unit (μ₀M = 1.796 T). The moments within atomic spheres, whose radii are about 0.4 of each atom's shortest bond and so grow with it, are Fe1 2.64, Fe2 2.65, Al −0.11 μB.", "This is the lowest state found from nine collinear starts. On the structure relaxed from parallel spins, rougher runs with fewer k-points give the states these energies in meV per Fe, by the share of pairs that are opposed: parallel, 0; 1/4 of Fe1–Fe2 at 2.51 Å and 1/3 of Fe2–Fe2 at 2.90 Å, +108; 1/4 of Fe1–Fe2 at 2.51 Å and half of Fe2–Fe2 at 2.90 Å, +132; all of Fe1–Fe2 at 2.51 Å and none of Fe2–Fe2 at 2.90 Å, +461. With each relaxed and with the full k-points, the best other state of this shape lies 120 meV per Fe higher. One opposed order ends in a cell of another shape, which differs from this one by a strain of up to 11%, and lies 64 meV per Fe above this state. That isn't a coupling of the spins, and isn't counted as one. An order that turns over less often, as with two layers up and two down, or unevenly, as with one spin in four, lies closer to parallel spins, at +64 meV per Fe with the full k-points, but isn't counted as the best other state. The list leaves out further states, from +164 up.", "Band gap (r²SCAN): none, so it is a metal. The density of states at the Fermi level, averaged over about 0.1 eV, is 1.13 per eV per atom. Its spin polarisation is 70%, in favour of the minority spin."]}, "run_times": {"this_calculation": ["VASP, r²SCAN single point, 9 runs (light settings): from 30 s (4 atoms, 5×5×5 k-mesh, spin-polarised) to 5.5 min (8 atoms, 256 k-points, spin-polarised) on 4 vCPUs (AMD EPYC), summing to 23 min.", "VASP, r²SCAN single point, 3 runs (spin-polarised): from 5.8 min (8 atoms, 500 k-points) to 16 min (16 atoms, 240 k-points) on 16 vCPUs, summing to 30 min.", "The learned potential PET-OMat, finite-difference Hessian to precondition DFT's relaxation, 7 runs: from 7 s (16 atoms) to 11 s (8 atoms) on 4 vCPUs (Intel Xeon), summing to 62 s.", "VASP, r²SCAN relaxation (4 atoms, 432 k-points, spin-polarised, 4 steps): 3.2 min on 4 vCPUs (AMD EPYC).", "VASP, r²SCAN relaxation, 6 runs (spin-polarised): from 3.6 min (4 atoms, 13×13×13 k-mesh, 3 steps) to 92 min (16 atoms, 108 k-points, 15 steps) on 16 vCPUs, summing to 2.6 h.", "VASP, r²SCAN single point with band energies (4 atoms, 13×13×13 k-mesh, bands at 96 k-points, spin-polarised): 80 s on 16 vCPUs (AMD EPYC).", "Together these used 52 vCPU-hours."]}}